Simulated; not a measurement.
{"formula": "AgMn2Se4", "space_group": "P2/m", "property": "band gap", "method": {"name": "HSE06, without phonons or spin–orbit coupling", "program": "dft", "known_error": "In our tests HSE06 and r²SCAN disagreed on which magnets are half-metals, as on Co₂MnSi and Co₂FeSi, and we have no test of one spin's gap against measurement."}, "notes": ["HSE06 exaggerates a metal's splitting of the spins, and can make a half-metal of one that really has no such gap, or no moments.", "The calculation keeps the crystal's symmetry, so it could miss a gap that needs orbitals or charges to order, or atoms to pair.", "The remaining notes are on the crystal's structure and ground state.", "Without a U, r²SCAN can turn an insulating sulfide or selenide with moments into a metal, as r²SCAN did GaV₄S₈ in our tests, though most such metals had no gap in HSE06 either.", "r²SCAN can give a metal moments that are too large, or that the real one lacks, and can choose the wrong order."], "structure": {"cell": {"a": 6.356, "b": 3.699, "c": 6.489, "beta": 91.78}, "sites": [["Ag", "1a", 0, 0, 0], ["Mn", "1c", 0, 0, 0.5], ["Mn", "1h", 0.5, 0.5, 0.5], ["Se", "2m", 0.3264, 0, 0.2877], ["Se", "2n", 0.1732, 0.5, 0.7233]], "relaxed_in": "r²SCAN", "starting_structure": "a calculated one from the Alexandria database"}, "values": {"band_gap_eV": 0.0, "gap_of_one_spin_eV": 1.96}, "ground_state": {"method": "r²SCAN", "program": "dft", "energy_above_hull_meV_per_atom": 21, "band_gap_eV": 0.0, "magnetic_order": "ferromagnetic"}, "notes_on_the_results": {"notes": ["It is a half-metal in HSE06: the minority spin has a gap of 1.96 eV, with the Fermi level about 0.3 eV above the gap's lower edge.", "In r²SCAN it is a half-metal too.", "The remaining notes are on the crystal's structure and ground state.", "The crystal lies 21 meV per atom above another structure of this formula, one from Alexandria in space group Fd-3m."]}, "run_times": {"this_property": ["HSE06 single point with band energies, 2 runs (7 atoms, 108 k-points, bands at 15 k-points, spin-polarised): 39 s to 2.2 min each on 16 vCPUs.", "PBEsol+U single point, 2 runs (7 atoms, 18 k-points, spin-polarised): 7 to 8 s each on 4 vCPUs (Intel Xeon).", "PBEsol+U search for the lowest filling of the orbitals (7 atoms, 18 k-points, spin-polarised, light settings): 8 s on 4 vCPUs (Intel Xeon).", "Together these used 48 vCPU-minutes."]}}